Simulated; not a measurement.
{"material": "Zr₂Ga on GaN(0001)", "family": "contacts to nitride semiconductors", "design": {"semiconductor": "GaN", "face": "(0001)", "contact": "Zr2Ga"}, "name": "Zr₂Ga on GaN(0001)", "semiconductor": "GaN", "semiconductor_face": "(0001)", "contact": "Zr2Ga", "contact_structure": "relaxed from COD 1524521", "contact_space_group": "I4/mcm", "spin": "none, so any magnetic order is left out", "terminating_element": null, "segregated_element": null, "method": "Periodic cells of alternating semiconductor and contact, each with two interfaces and its own orientation of the contact, which takes the strain. The learned potential PET-MAD chose each cell's endings and arrangement. Our DFT code then relaxed all but the semiconductor's middle in r²SCAN (PAW, 480 eV). A barrier joins r²SCAN's Fermi level to the bulk's HSE06 band edges through the electrostatic potential in that middle, with spin–orbit coupling in the valence edge. It is the named face's, and the interface energy is the mean of that face's and the opposite one's. The interface energy is against the bulk semiconductor and the strained contact, whose strain energy is the learned potential's, at the chemical potentials given, which are in the middle of any range that is left free, and against the pure element for any added atoms. That with no reservoir has each cell at the potentials that favour it least, of those that the two crystals allow. A relaxation has settled once its forces are under 0.12 eV/Å and the next step promises under 0.03 eV, or once they are under 0.35 eV/Å and two steps have gained under 0.03 eV.", "check_against_measurements": {"summary": "This method failed its comparison with measurements on such contacts. Against published electron barriers of 13 contacts on GaN and AlN, it was 1.16 eV off (root mean square), though studies of n-type and p-type layers differ by more than that among themselves. Within one study, the difference between two contacts was 1.00 eV off, which is worse than the 0.42 eV of predicting none. AlGaN₂, BN, most compounds and interface energies are unchecked. That comparison came before the search was made to favour stoichiometric faces, and a rerun of most of its cases was still worse than predicting none. The calculated gaps of GaN and AlN are 3.15 and 5.61 eV, against a measured 3.43 (Liu et al., MRS Proceedings) and 6.02 (Physical Review B 82, 075208, 2010). So these values are this method's, and aren't known to be a real contact's.", "properties": {}}, "notes": ["on this polar face the barrier is rough, as the potential's slope in the semiconductor's middle is followed in a straight line to the face", "every interface is clean and at 0 K; the search lets the outer 3 to 4 Å of each crystal mix, which for a reactive metal can take up most or all of the contact, as that may be only 11 Å thick", "the search is short and can miss the lowest arrangement, and the barriers have no image lowering or band bending", "the k-mesh is shifted to leave out the zone's centre, so states at a band's very edge aren't sampled; a negative barrier means that the Fermi level lies in the band, and its size is rough", "VASP supplied the band edges' small steps from the k-mesh to the true extrema, and the spin–orbit shift", "in choosing the cells, any more or less N than a stoichiometric face has was priced at whichever end of the semiconductor's range of chemical potentials favours it least", "the search could add or remove outer atoms, so the element that meets the contact needn't be the one that usually ends this face"], "caution": "Some of these results are doubtful; see the notes after them.", "electron_barrier_eV": -0.18, "hole_barrier_eV": 3.33, "hse06_band_gap_eV": 3.15, "interface_energy_J_per_m2": -1.06, "interface_energy_with_no_reservoir_J_per_m2": 0.13, "values_are": "means over the cells", "cells_without_a_result": 0, "barrier_standard_error_eV": 0.27, "barrier_standard_error_is": "from the 0.27 eV by which such a contact's cells usually scatter", "chemical_potentials_against_the_elements_eV": {"Ga": -0.65, "N": -0.65, "Zr": -0.48}, "cells": [{"contact_face": "(110)", "contact_strains_percent": [1.7, 0.9], "area_angstrom2": 26.4, "formula": "Ga27N27Zr12", "electron_barrier_eV": -0.18, "hole_barrier_eV": 3.33, "interface_energy_J_per_m2": -1.06, "rough_electron_barrier_at_the_opposite_face_eV": 0.97, "depth_of_the_deepest_atom_whose_bonding_differs_from_the_bulks_angstrom": 5.1, "k_mesh": [6, 6, 1], "largest_force_eV_per_angstrom": 0.104, "relaxation_settled": true, "thickest_mixed_layer_angstrom": 2.1, "contact_atoms": 16, "contact_atoms_over_3.6_angstrom_from_the_semiconductors": 5, "structure_from_the_learned_potential": {"lattice_angstrom": [[0.0, 5.523, 0.0], [-4.783, -2.761, 0.0], [1.503, -0.972, 34.755]], "species": ["Zr", "Zr", "Zr", "N", "N", "N", "Zr", "Ga", "Ga", "N", "N", "N", "Ga", "Ga", "Ga", "N", "N", "N", "Ga", "Ga", "Ga", "N", "N", "N", "Ga", "Ga", "Ga", "N", "N", "N", "Ga", "Ga", "Ga", "N", "N", "N", "Ga", "Ga", "Ga", "N", "N", "N", "Ga", "Ga", "Ga", "Ga", "Ga", "N", "N", "N", "Ga", "Zr", "N", "N", "N", "Zr", "Zr", "Zr", "Ga", "Ga", "Zr", "Zr", "Zr", "Zr", "Ga", "Ga"], "cartesian_positions_angstrom": [[-1.731, 2.676, -14.138], [-0.118, 5.408, -12.894], [-3.34, -0.056, -12.886], [-2.928, 1.985, -12.55], [-0.203, 0.071, -10.73], [-3.224, -0.215, -10.729], [-3.132, 1.875, -10.359], [-1.57, 4.386, -10.023], [-0.166, 1.959, -10.022], [-3.178, 1.846, -8.16], [-0.002, 1.846, -8.085], [-1.589, 4.597, -8.084], [-3.182, 0.013, -7.467], [-4.768, 2.758, -7.467], [-1.603, 2.756, -7.421], [-3.188, 0.004, -5.52], [0.004, -0.002, -5.519], [-1.594, 2.761, -5.494], [0.007, 1.838, -4.867], [-1.593, -0.914, -4.867], [-3.191, 1.839, -4.863], [0.0, 1.841, -2.917], [-1.594, -0.92, -2.917], [-3.188, 1.841, -2.917], [-3.188, 0.0, -2.277], [0.0, 0.0, -2.277], [-1.594, 2.761, -2.277], [-3.188, 0.0, -0.32], [0.0, 0.0, -0.32], [-1.594, 2.761, -0.32], [0.0, 1.841, 0.32], [-1.594, -0.92, 0.32], [-3.188, 1.841, 0.32], [0.0, 1.841, 2.277], [-1.594, -0.92, 2.277], [-3.188, 1.841, 2.277], [-3.188, 0.0, 2.917], [0.0, 0.0, 2.917], [-1.594, 2.761, 2.917], [-3.192, -0.002, 4.893], [0.012, -0.032, 4.881], [-1.617, 2.787, 4.879], [-0.014, 1.835, 5.546], [-1.607, -0.884, 5.523], [-3.163, 1.811, 5.523], [-4.558, 3.131, 7.696], [-1.158, 2.764, 7.698], [-2.991, 1.927, 7.604], [-1.417, -0.799, 7.603], [0.269, 1.991, 8.895], [-2.828, 0.203, 8.669], [-0.506, 1.541, 10.726], [-2.341, 0.487, 10.671], [-0.568, 3.158, 11.952], [-3.92, -2.083, 11.955], [-3.55, 1.487, 12.32], [-2.076, -1.069, 12.323], [-0.251, 1.692, 13.791], [-0.276, 4.482, 14.817], [-2.628, 3.038, 14.822], [-2.698, 0.279, 15.462], [-0.975, 2.974, 17.135], [-4.288, -2.341, 17.137], [-2.672, 0.3, 18.568], [-2.63, 3.064, 19.498], [-0.259, 4.468, 19.5]]}, "structure_relaxed_in_r2scan": {"lattice_angstrom": [[0.0, 5.523, 0.0], [-4.783, -2.761, 0.0], [1.435, -1.003, 34.669]], "species": ["Zr", "Zr", "Zr", "N", "N", "N", "Zr", "Ga", "Ga", "N", "N", "N", "Ga", "Ga", "Ga", "N", "N", "N", "Ga", "Ga", "Ga", "N", "N", "N", "Ga", "Ga", "Ga", "N", "N", "N", "Ga", "Ga", "Ga", "N", "N", "N", "Ga", "Ga", "Ga", "N", "N", "N", "Ga", "Ga", "Ga", "Ga", "Ga", "N", "N", "N", "Ga", "Zr", "N", "N", "N", "Zr", "Zr", "Zr", "Ga", "Ga", "Zr", "Zr", "Zr", "Zr", "Ga", "Ga"], "cartesian_positions_angstrom": [[-1.703, 2.696, -14.076], [-0.132, 5.435, -12.889], [-3.328, -0.078, -12.882], [-2.924, 1.984, -12.53], [-0.198, 0.052, -10.711], [-3.246, -0.201, -10.71], [-3.145, 1.864, -10.388], [-1.603, 4.392, -10.037], [-0.189, 1.937, -10.034], [-3.177, 1.847, -8.152], [-0.009, 1.841, -8.075], [-1.598, 4.595, -8.077], [-3.19, 0.012, -7.478], [-4.774, 2.754, -7.478], [-1.607, 2.754, -7.434], [-3.19, 0.002, -5.514], [0.001, -0.003, -5.514], [-1.599, 2.759, -5.488], [0.002, 1.838, -4.877], [-1.596, -0.917, -4.876], [-3.194, 1.838, -4.87], [0.0, 1.841, -2.917], [-1.594, -0.92, -2.917], [-3.188, 1.841, -2.917], [-3.188, 0.0, -2.277], [0.0, 0.0, -2.277], [-1.594, 2.761, -2.277], [-3.188, 0.0, -0.32], [0.0, 0.0, -0.32], [-1.594, 2.761, -0.32], [0.0, 1.841, 0.32], [-1.594, -0.92, 0.32], [-3.188, 1.841, 0.32], [0.0, 1.841, 2.277], [-1.594, -0.92, 2.277], [-3.188, 1.841, 2.277], [-3.188, 0.0, 2.917], [0.0, 0.0, 2.917], [-1.594, 2.761, 2.917], [-3.182, 0.003, 4.897], [0.024, -0.029, 4.871], [-1.605, 2.795, 4.872], [-0.004, 1.836, 5.559], [-1.591, -0.877, 5.533], [-3.148, 1.822, 5.533], [-4.537, 3.117, 7.74], [-1.166, 2.798, 7.743], [-2.963, 1.951, 7.593], [-1.389, -0.78, 7.592], [0.253, 1.99, 8.875], [-2.829, 0.209, 8.703], [-0.541, 1.522, 10.752], [-2.351, 0.478, 10.62], [-0.582, 3.147, 11.976], [-3.938, -2.088, 11.98], [-3.529, 1.489, 12.345], [-2.064, -1.05, 12.341], [-0.29, 1.667, 13.787], [-0.309, 4.454, 14.811], [-2.67, 3.021, 14.802], [-2.74, 0.254, 15.503], [-1.009, 2.943, 17.091], [-4.308, -2.34, 17.087], [-2.736, 0.266, 18.548], [-2.666, 3.039, 19.431], [-0.298, 4.459, 19.423]]}}], "notes_on_the_results": {"notes": ["in cell 1 one or more of the contact's atoms have at least four N neighbours, as in their nitride, which the mixed layer's thickness can miss; the barrier is that of this reacted interface", "at electron barriers under 0.29 eV the Fermi level is inside r²SCAN's own conduction band, whose electrons may hold the barrier up", "in its cell the two crystals have mixed, so the interface isn't abrupt: the barrier there is that of the mixed layer found, and not of the contact's own crystal and face, and the interface energy includes the heat of that reaction, as far as this thin cell and short search let it go", "the search could add or remove atoms at the chemical potentials given, as if from a reservoir, and the interface energy includes what that gained; had the two crystals been their only source, with pure elements left over, the same cells would give 0.13 J/m², or less if those elements reacted in turn"]}, "run_times": ["structure search with the learned potential PET-MAD, 3 runs (66 to 138 atoms): 331 to 586 s each on 16 vCPUs (AMD EPYC).", "r²SCAN relaxation in our DFT code (66 atoms): 67 s on 16 vCPUs (AMD EPYC).", "r²SCAN single point in our DFT code (66 atoms): 342 s on 16 vCPUs (Intel Xeon)."]}